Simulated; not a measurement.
{"layers_of": "dmap", "formula": "C5H12NO", "series": "Only the coverage changes.", "abbreviations": {"dmap": "1-dimethylamino-2-propoxide, C5H12NO"}, "face": "θ-CuAl₂(101)", "about": "Part of a network of reactions for the thermal atomic layer deposition of CuAl2 on itself. The slab was cut from the crystal at rev-vdW-DF2's lattice (a = 6.044, c = 4.870 Å), and is 6.3 Å thick, with its lowest 42% of atoms held and Al and Cu outermost. In rev-vdW-DF2 its surface energy is 20% above that of the lowest face that was tried, (001), at chemical potentials midway between those of the film's equilibria with its two neighbouring solids. In rev-vdW-DF2's tests of this slab with Cl, CO and an adatom, a finer k-mesh than the energies' moved an energy of adsorption by up to 0.03 eV (2.5%), a wider cell (where the site was the same) by 0.01 eV (1.1%), and more held layers by 0.11 eV (10.4%), where the percentages are of those energies' mean size. By rev-vdW-DF2's static energies this ending would take up more Al even at the film's Al-poor limit, so a lone fragment here binds to a face that would probably be partly covered. The film is taken to be this form of the crystal, though it may grow in another, or be amorphous.", "method": "Plane-wave PAW DFT in our DFT code. rev-vdW-DF2 made the structures and vibrations, from starts that learned potentials proposed, and r²SCAN+rVV10, optB88-vdW and RPBE are single points on those structures. optB88-vdW is close kin to rev-vdW-DF2, so their agreement shows little. RPBE has no dispersion, so it binds large fragments too weakly, to the slab and to each other. A star marks what is adsorbed. Energies are electronic, with no zero-point energy unless they say so. PET-MAD ran with D3 dispersion. The slab is Al48Cu24, with its lowest 30 atoms held, in a cell of 1.41 nm² by 27.5 Å, with a dipole correction. Its k-mesh is 2×2 shifted for structures and 3×3 shifted for energies, which are extrapolated from a Gaussian smearing of 0.2 eV. Each energy had a search for lower electronic states. rev-vdW-DF2's also tested for a magnet, and the other methods have spin only where it found one. Each layer is the lowest that was found with every copy whole and touching the slab, and with no atom of the slab over about 1.8 Å from its site. It has to repeat with the cell, so an order that doesn't fit is missed. Copies may not come within bonding distance, of about 1.25 single bonds, except by metal, Si or B atoms, or as bare P. Nothing here tests a layer against breaking up, or against a compound of the film. The cell holds only a few copies, and some counts can't pack evenly in it. So where the binding jumps, and by how much, depends on the cell as well as on the ligand. ", "known_errors": ["Against 9 binding energies of H, O and small molecules on Ru, Rh and Ir, derived from measurements, the mean absolute error was 0.33 eV (29% of the mean size) in rev-vdW-DF2, 0.49 (43%) in r²SCAN+rVV10, 0.33 (29%) in optB88-vdW and 0.29 (25%) in RPBE. In rev-vdW-DF2, all of them were too strong. RPBE's error is mostly that of NH₃ and two alkanes, which it binds too weakly or not at all. In rev-vdW-DF2, 7 differences between them of over 0.2 eV (0.61 on average) were 25% off, and 100% had the right sign. So rev-vdW-DF2 missed our pass mark (0.2 eV and 25%, with differences under 50% off and 85% right in sign). Trends between faces are barely tested. No measured case had a halogen, a precursor or a large ligand, or was on Mo or a compound.", "Against the 7 densest layers seen in vacuum on Ru and Rh, the mean absolute error was 0.10 of a layer (17% of the mean size) in rev-vdW-DF2, 0.14 (23%) in r²SCAN+rVV10, 0.10 (17%) in optB88-vdW and 0.08 (14%) in RPBE. Ours end where one more molecule binds by under 30 kT, partly at assumed temperatures, and Cl's and Br's were 56% and 31% too dense in rev-vdW-DF2, though slow sticking may limit the measured ones. Against 2 measured falls of binding with coverage on Ru, the mean absolute error was 0.18 eV (41% of the mean size) in rev-vdW-DF2, 0.15 (34%) in r²SCAN+rVV10, 0.18 (40%) in optB88-vdW and 0.07 (16%) in RPBE. So rev-vdW-DF2 met our pass mark (20% in the layers, and 0.2 eV and 50% in the falls). No measured case was of a large ligand, or on Mo or a compound.", "For 42 random fragments and faces, a search twice as long from another seed differed by 0.010 eV a copy on average over 216 counts (4% of their mean change with coverage), and 0.24 at worst, where no atom of the slab had moved by over 0.8 Å. Where one had, it was 0.037 eV a copy on average over 69 counts (11% of their mean change with coverage), and 0.23 at worst.", "In 54 random cases with no spin in the narrower cells, VASP's r²SCAN+rVV10 gave the changes in a copy's mean energy with coverage within 0.011 eV of this program's on average (2.4% of their mean size), and 0.05 eV at worst."], "search": "At each count the learned potential PET-MAD began 80 to 96 relaxations, of ordered and random arrangements and of changes to the lowest. Another learned potential also ranked the lowest, with short anneals. DFT relaxed up to 5 of each count, and a lower one may exist.", "reaction": "5 CH4(g) + H2O(g) + NH3(g) → dmap* + 6.5 H2(g)", "how_to_read": "A further copy's energy is the mean for those added since the row before. Structures have z from the clean slab's highest atom, and leave out H. Distances between copies leave out H.", "clean_face_in_rev-vdW-DF2": {"sides_Å": [[12.09, 0.0], [-3.02, 11.64]], "repeats_of_its_smallest_cell": 6, "work_function_eV": 4.6, "highest_atoms_Å": "Cu -0.02 5.92 -2.20; Cu 6.03 5.92 -2.20; Cu 3.01 2.04 -2.20; Cu 9.05 2.04 -2.20; Cu 9.05 9.81 -2.20; Cu 3.01 9.81 -2.20; Al 10.03 4.37 -1.84; Al 3.99 4.37 -1.84; Al 0.96 0.49 -1.84; Al 7.01 0.49 -1.84; Al 7.01 8.26 -1.84; Al 0.96 8.26 -1.84; Al 2.02 5.88 -0.70; Al 8.06 5.88 -0.70; Al 5.04 2.00 -0.70; Al 11.09 1.99 -0.70; Al -1.00 9.76 -0.70; Al 5.04 9.76 -0.70; Cu 0.02 4.31 -0.32; Cu 6.06 4.31 -0.31; Cu 3.04 0.43 -0.31; Cu 9.08 0.42 -0.32; Cu 9.08 8.19 -0.32; Cu 3.04 8.19 -0.32; Al 4.68 6.40 0.00; Al -1.36 6.40 0.00; Al 7.71 2.52 0.00; Al 1.66 2.52 0.00; Al 1.66 10.29 0.00; Al 7.71 10.28 0.00"}, "layers": [{"copies": 1, "per_nm²": 0.7, "each_further_copy_eV": {"rev-vdW-DF2": 2.43, "r²SCAN+rVV10": 2.88, "optB88-vdW": 2.2, "RPBE": 4.88, "range": "2.68 eV, 87% of their mean size (0.68 eV without RPBE)", "signs": "agree"}, "in_rev-vdW-DF2": {"copies_by_their_bonds": {"N to 1 Al; O to 2 Al": 1}, "bonds_to_the_slab_Å": {"N–Al": "2.22", "O–Al": "1.92 to 1.94"}, "mean_bader_charge_e": -0.99, "work_function_eV": 3.44, "largest_move_of_a_slab_atom_Å": 0.41, "structure_Å": "C 8.08 6.15 2.98; C 6.71 6.56 2.47; O 6.61 6.49 1.03; C 5.62 5.63 2.98; N 4.33 5.94 2.32; C 3.68 7.11 2.96; C 3.42 4.78 2.43"}}, {"copies": 2, "per_nm²": 1.4, "each_further_copy_eV": {"rev-vdW-DF2": 2.96, "r²SCAN+rVV10": 3.3, "optB88-vdW": 2.75, "RPBE": 5.69, "range": "2.94 eV, 80% of their mean size (0.55 eV without RPBE)", "signs": "agree"}, "mean_of_all_copies_eV": {"rev-vdW-DF2": 2.69, "r²SCAN+rVV10": 3.09, "optB88-vdW": 2.47, "RPBE": 5.28}, "in_rev-vdW-DF2": {"copies_by_their_bonds": {"N to 1 Al; O to 2 Al": 2}, "bonds_to_the_slab_Å": {"N–Al": "2.14", "O–Al": "1.95 to 1.98"}, "to_the_nearest_other_copy_Å": "3.99", "mean_bader_charge_e": -1.06, "work_function_eV": 2.68, "largest_move_of_a_slab_atom_Å": 0.33, "structure_Å": "C 8.79 5.34 3.07; C 7.66 4.74 2.25; O 8.06 4.50 0.88; C 7.06 3.42 2.77; N 7.69 2.23 2.16; C 9.08 2.03 2.64; C 6.89 1.02 2.47; C 2.75 5.34 3.07; C 1.61 4.74 2.25; O 2.01 4.50 0.88; C 1.02 3.42 2.77; N 1.65 2.23 2.16; C 3.03 2.03 2.64; C 0.85 1.02 2.47"}}, {"copies": 3, "per_nm²": 2.1, "each_further_copy_eV": {"rev-vdW-DF2": 3.12, "r²SCAN+rVV10": 3.59, "optB88-vdW": 2.82, "RPBE": 5.41, "range": "2.59 eV, 69% of their mean size (0.77 eV without RPBE)", "signs": "agree"}, "mean_of_all_copies_eV": {"rev-vdW-DF2": 2.84, "r²SCAN+rVV10": 3.25, "optB88-vdW": 2.59, "RPBE": 5.33}, "in_rev-vdW-DF2": {"copies_by_their_bonds": {"N to 1 Al; O to 2 Al": 2, "O to 1 Al": 1}, "bonds_to_the_slab_Å": {"N–Al": "2.16 to 2.18", "O–Al": "1.78 to 1.97"}, "to_the_nearest_other_copy_Å": "3.64 to 3.79", "mean_bader_charge_e": -0.99, "work_function_eV": 2.68, "largest_move_of_a_slab_atom_Å": 0.43, "structure_Å": "C 3.28 1.38 3.47; C 2.14 1.96 2.65; O 2.54 2.05 1.29; C 0.86 1.11 2.73; N 0.36 0.86 4.08; C -0.04 2.09 4.75; C -0.76 -0.07 4.04; C 5.08 9.45 3.01; C 5.75 8.39 2.15; O 5.14 8.30 0.85; C 5.79 6.97 2.71; N 4.65 6.14 2.25; C 3.37 6.58 2.84; C 4.87 4.73 2.62; C -0.29 9.10 3.12; C -1.43 8.57 2.26; O -1.00 8.31 0.91; C -2.12 7.30 2.78; N -1.54 6.07 2.19; C -0.19 5.80 2.73; C -2.41 4.91 2.48"}}, {"copies": 4, "per_nm²": 2.8, "mean_of_all_copies_eV": {"rev-vdW-DF2": 3.18, "r²SCAN+rVV10": 3.66, "optB88-vdW": 2.89, "RPBE": 5.84}, "in_rev-vdW-DF2": {"copies_by_their_bonds": {"N to 1 Al; O to 1 Al": 4}, "bonds_to_the_slab_Å": {"N–Al": "2.20 to 2.26", "O–Al": "1.79 to 1.82"}, "to_the_nearest_other_copy_Å": "3.38", "mean_bader_charge_e": -0.96, "work_function_eV": 2.49, "largest_move_of_a_slab_atom_Å": 1.03, "structure_Å": "C 9.60 11.14 4.31; C 8.62 11.44 3.17; O 9.12 11.10 1.90; C 7.23 10.77 3.38; N 7.11 9.56 2.55; C 7.99 8.47 3.02; C 5.73 9.07 2.57; C 3.55 11.14 4.31; C 2.57 11.44 3.17; O 3.07 11.10 1.90; C 1.19 10.77 3.38; N 1.07 9.56 2.55; C 1.95 8.47 3.02; C -0.32 9.07 2.57; C 11.04 5.42 3.90; C 10.17 5.68 2.66; O 10.97 5.59 1.49; C 8.85 4.87 2.61; N 8.84 3.47 2.10; C 10.02 2.69 2.51; C 7.63 2.80 2.65; C 4.99 5.42 3.90; C 4.13 5.68 2.66; O 4.93 5.59 1.49; C 2.81 4.87 2.61; N 2.80 3.47 2.10; C 3.98 2.69 2.51; C 1.59 2.80 2.65"}}, {"copies": 6, "per_nm²": 4.3, "mean_of_all_copies_eV": {"rev-vdW-DF2": 3.27, "r²SCAN+rVV10": 3.68, "optB88-vdW": 2.95, "RPBE": 5.84}, "in_rev-vdW-DF2": {"copies_by_their_bonds": {"O to 1 Al": 4, "O to 1 Al and 1 Cu": 1, "N to 1 Al; O to 2 Al": 1}, "bonds_to_the_slab_Å": {"N–Al": "2.13", "O–Al": "1.75 to 1.91", "O–Cu": "2.20"}, "to_the_nearest_other_copy_Å": "3.20 to 3.38", "mean_bader_charge_e": -0.87, "work_function_eV": 3.1, "largest_move_of_a_slab_atom_Å": 0.37, "structure_Å": "C 7.04 6.64 2.53; C 5.84 5.73 2.57; O 5.28 5.60 1.25; C 4.78 6.22 3.58; N 4.76 5.43 4.82; C 6.03 5.45 5.53; C 3.70 5.92 5.69; C 9.13 9.02 2.99; C 7.96 9.97 2.96; O 7.96 10.76 1.78; C 7.98 10.87 4.20; N 8.02 10.11 5.46; C 8.54 10.91 6.56; C 6.73 9.53 5.80; C 1.11 6.71 2.56; C -0.13 5.85 2.60; O -0.66 5.67 1.28; C -1.18 6.42 3.57; N -1.24 5.71 4.86; C 0.03 5.65 5.56; C -2.26 6.31 5.70; C 4.31 10.27 2.60; C 2.92 9.72 2.94; O 1.94 10.24 2.05; C 2.62 10.04 4.41; N 1.50 9.34 5.03; C 1.62 9.38 6.49; C 0.22 9.91 4.64; C 9.15 3.64 2.64; C 8.69 2.21 2.81; O 7.89 1.83 1.69; C 7.86 1.99 4.09; N 8.61 1.60 5.29; C 9.53 2.62 5.76; C 7.68 1.26 6.36; C 4.71 2.15 3.04; C 3.69 3.00 2.31; O 3.56 2.60 0.92; C 2.27 2.98 2.88; N 1.43 1.98 2.18; C 1.84 0.60 2.52; C 0.02 2.16 2.58"}}], "denser_layers": "With 7 copies PET-MAD's relaxations left no such layer: two copies came within bonding distance (23 starts); one of the slab's atoms left its site (7 starts); a copy rose out of contact with the slab (2 starts). DFT didn't try that count. So the last row is where the search ended, and a real layer may saturate before or after it.", "unevenness": "In rev-vdW-DF2 these counts lie above patches of a thinner and a denser layer: 4 (0.52 eV a cell). Either the copies gather into islands, or the denser layer rebuilds the face, or the cell or the search missed a lower arrangement.", "lower_structures": ["In rev-vdW-DF2, with 4 in the cell, a start in which one of the slab's atoms left its site ended 0.98 eV a cell lower, so that layer is at best metastable."], "whether_the_methods_agree_on_further_copies": {"margin_eV": 0.05, "on_each_member's_sign": {"agree": 3, "disagree": 0}, "on_each_pair's_order": {"agree": 2, "disagree": 1}}, "doubts": ["Some of these results are doubtful; see the notes after them."], "notes_on_the_results": {"doubts": ["With 4 in the cell, atoms of the slab move by up to 1.0 Å, which the listed structures don't show. So those energies include a lifting of atoms or a rebuilding of the face, which wasn't searched for itself. They can lie several eV a cell above the lowest, so no further copy's energy is listed between such a row and the next."]}, "run_times": ["a search for a fragment's layers with the learned potential PET-MAD (224 atoms): 4,977 s on 16 vCPUs (AMD EPYC).", "anneals by molecular dynamics, and relaxations with a learned potential, and not DFT, 5 runs (91 to 186 atoms): 108 to 152 s each on one shared H100.", "relaxations with a learned potential, and not DFT, 5 runs (91 to 186 atoms): 2 s each on one shared H100.", "rev-vdW-DF2 relaxation of a slab in our DFT code, 23 runs (72 to 186 atoms): 53 to 733 s each on 16 vCPUs (AMD EPYC, Intel Xeon).", "rev-vdW-DF2 single point on a slab in our DFT code, with a search for lower electronic states, 7 runs (72 to 186 atoms): 17 to 1,193 s each on 16 vCPUs (AMD EPYC, Intel Xeon).", "r²SCAN+rVV10 single point on a slab in our DFT code, with a search for lower electronic states, 6 runs (72 to 186 atoms): 210 to 456 s each on 16 vCPUs (AMD EPYC, Intel Xeon).", "optB88-vdW single point on a slab in our DFT code, with a search for lower electronic states, 6 runs (72 to 186 atoms): 40 to 143 s each on 16 vCPUs (AMD EPYC, Intel Xeon).", "RPBE single point on a slab in our DFT code, with a search for lower electronic states, 6 runs (72 to 186 atoms): 37 to 200 s each on 16 vCPUs (AMD EPYC, Intel Xeon)."]}